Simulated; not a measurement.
{"formula": "LaAgGa2Al4", "space_group": "P4/mmm", "property": "phonon-limited electrical resistivity", "method": {"name": "Harmonic phonons and their coupling to the electrons by linear response in r²SCAN, without spin–orbit coupling, and then the Boltzmann equation, whose result our own script scales to the converged plasma energy", "program": "dft", "known_error": "In our tests it gave 0.35 to 1.6 times the measured resistivities of 37 compounds, and typically 0.85 times."}, "notes": ["The mesh of phonons stands for a supercell 12 Å wide. The electrons' smearing of 0.4 eV, with which the phonons were calculated, can hide a weak charge-density wave. For the sums over the Fermi surface, the phonons and their coupling were interpolated onto a much denser mesh.", "The resistivity that is given without an axis is the inverse of the conductivity's mean over directions, the mean free path is a mean too, and the plasma energy a root mean square.", "In our tests on 20 superconductors, λ in r²SCAN was typically 1.5 times the value inferred from experiment."], "caution": "Some of these results are doubtful; see the notes after them.", "values": {"resistivity_300K_microohm_cm": 29, "resistivity_by_axis_300K_microohm_cm": {"a": 25, "c": 40}, "resistivity_rise_300K_percent_per_K": 0.36, "resistivity_77K_microohm_cm": 5.0, "resistivity_of_8nm_wire_along_best_of_three_axes_300K_microohm_cm": 48, "current_weighted_mean_free_path_300K_nm": 9.5, "drude_lifetime_300K_fs": 12, "electronic_thermal_conductivity_by_wiedemann_franz_300K_W_per_m_K": 26, "plasma_energy_eV": 3.8, "plasma_energy_by_axis_eV": {"a": 4.1, "c": 3.2}, "root_mean_square_fermi_speed_1e6_m_per_s": 0.64, "states_of_both_spins_at_fermi_level_per_eV_per_atom": 0.27, "electron_phonon_coupling_lambda": 0.38, "transport_electron_phonon_coupling": 0.38, "phonon_energy_below_which_half_of_the_transport_coupling_lies_meV": 12, "phonon_energy_below_which_half_of_the_resistivity_at_77K_lies_meV": 10}, "structure": {"cell": {"a": 4.412, "c": 8.058}, "sites": [["La", "1a", 0, 0, 0], ["Ag", "1b", 0, 0, 0.5], ["Ga", "2h", 0.5, 0.5, 0.1513], ["Al", "4i", 0, 0.5, 0.3248]], "relaxed_in": "r²SCAN", "starting_structure": "a guess, made by putting other elements into another crystal's structure, and relaxing or resizing it with learned potentials"}, "ground_state": {"method": "r²SCAN", "program": "dft", "energy_above_hull_meV_per_atom": 0, "magnetic_order": "none"}, "notes_on_the_results": {"notes": ["The density of states is averaged over much less than 0.1 eV, and a mean over that range differs from it.", "In μΩ cm, the resistivity is 1207 times the transport coupling, λ_tr, over the square of the plasma energy in eV, times 0.96 for how fully 300 K excites the phonons, and times 0.97 for the rest: the current favours the states that scatter least, and the bands change within kT of the Fermi level. The rise with temperature and the value at 77 K are by Ziman's formula, which at 77 K lay 10 to 80% above the full Boltzmann equation in our tests.", "The wire is a square one along a, the best of three directions at right angles, whose walls scatter every electron diffusely. Wires in other directions may differ: in our two tests on cubic metals, they gave up to 7% more in NiAl, and about twice as much in ReO₃.", "The mean free path isn't scaled to the converged plasma energy, and its convergence with the mesh for the Fermi surface wasn't checked. With an eighth of the points on the mesh for the Fermi surface, the resistivity comes out 2% lower, and changes by up to 2% along single directions, and the wire's differs by 2%. The full mesh's density of states is within 3% of the converged one. The phonons' own mesh wasn't refined. At q = (0, 0, 0.5), q = (0.5, 0, 0.5) and q = (0.5, 0.5, 0.5) in the reciprocal axes of the cell that is given, where a distortion would double the primitive cell, the phonons are merely interpolated, so an instability there could be missed."]}, "run_times": {"this_property": ["r²SCAN single point, 2 runs (8 atoms): 4 s (75 k-points) and 8 s (576 k-points) on 4 vCPUs (AMD EPYC).", "r²SCAN relaxation (8 atoms, 294 k-points, 4 steps): 11 s on 4 vCPUs (AMD EPYC).", "r²SCAN DFPT electron–phonon coupling with its ground state, Boltzmann resistivity and Eliashberg equations (8 atoms, 216 k-points, 8-point q-mesh, 4,096-point fine k- and q-mesh): 56 min on 16 vCPUs (Intel Xeon).", "Together these used 15 vCPU-hours."]}}